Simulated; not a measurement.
{"formula": "BaNiAu11", "space_group": "C2/m", "property": "magnetic ground state among collinear orders", "method": {"name": "r²SCAN", "program": "dft", "known_error": "On metals of V to Ni other than oxides and halides in our tests, it told rightly whether a magnet has a net moment or is an antiferromagnet in 82 of 96, made strong magnets' net moments 14% too large on average, and gave moments to 13 of 22 that have no magnetic order. Its competing phases and elements may have used any of our builds. Put on one zero, their energies agreed within 0.13 meV per atom in nine of ten, but about one magnetic run in fifty ended in another state."}, "notes": ["The moments are spins alone, and a site's is that within a sphere whose radius is about 0.4 of its atom's shortest bond.", "The values with spin–orbit coupling rest on a further run, with no atom moved and the spins started along c. All the others leave it out.", "Plain r²SCAN's moments in the antiferromagnetic metals that we tested were about right where the measured ones are large, but 1 to 2 μB too high where those are about 2 μB or less. Plain r²SCAN also gives moments, small or large, to many metals that have no magnetic order."], "caution": "Some of these results are doubtful; see the notes after them.", "structure": {"cell": {"a": 5.642, "b": 13.157, "c": 7.274, "beta": 112.89}, "sites": [["Ba", "2a", 0, 0, 0], ["Ni", "2c", 0, 0, 0.5], ["Au", "2d", 0, 0.5, 0.5], ["Au", "4e", 0.25, 0.25, 0], ["Au", "8j", 0.1202, 0.392, 0.2247], ["Au", "8j", 0.1509, 0.1704, 0.3599]], "relaxed_in": "r²SCAN", "starting_structure": "a calculated one from the Alexandria database"}, "values": {"magnetic_order": "antiferromagnetic", "kind_of_order_is_decided_in_this_method": true, "net_moment_μB_per_formula_unit": 0.0, "site_moments_μB": {"Ni": [0.5, -0.5]}, "with_spin_orbit": {"sizes_of_spin_moments_μB": {"Ni": 0.56}}, "without_it_on_the_same_k_points": {"sizes_of_spin_moments_μB": {"Ni": 0.61}}, "list_of_orders": [{"order": "the ground state's order (spins opposed in none of the Ni–Ni pairs at 5.64 Å, none at 7.16 Å and all at 7.27 Å)", "energy_meV_per_magnetic_atom": -5.1}, {"order": "spins opposed in none of the Ni–Ni pairs at 5.64 Å, all at 7.16 Å and none at 7.27 Å", "energy_meV_per_magnetic_atom": -3.0}, {"order": "parallel spins", "energy_meV_per_magnetic_atom": 0}, {"order": "spins opposed in half of the Ni–Ni pairs at 5.64 Å, 3/4 at 7.16 Å and 3/4 at 7.27 Å", "energy_meV_per_magnetic_atom": 1.4}, {"order": "spins opposed in all of the Ni–Ni pairs at 5.64 Å, half at 7.16 Å and half at 7.27 Å", "energy_meV_per_magnetic_atom": 17.9}]}, "ground_state": {"method": "r²SCAN", "program": "dft", "energy_above_hull_meV_per_atom": 34}, "notes_on_the_results": {"notes": ["By their coarse meshes of k-points, the list's energies can be several meV off.", "Spins are parallel out to 7.16 Å, and opposed in all of the Ni–Ni pairs at 7.27 Å and in all at 9.39 Å. The spins form alternating (001) layers, 6.7 Å apart. DFT often gives a metal weak moments that the real one lacks, so this one's may not be real.", "This is the lowest state found from eight collinear starts. The list's distances and energies, per Ni, are from rougher runs with fewer k-points, on the structure relaxed from parallel spins. With the full k-points, and relaxed only where that promised a gain, this state lies 5.8 meV per Ni below parallel spins. Relaxing this order promised next to no gain, so its structure is the one to which the parallel start relaxed. The list leaves out further states, from +1.8 up."]}}